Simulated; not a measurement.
{"series": "A molecule breaks one of a surface atom's bonds (the etchant: MeOH; the proton's relay: none; the atom's end groups: H; the atom's bonds to the solid: 3; the kind of bond: an end group's)", "what_changes": "the surface and its site", "about": "These values are gathered from the members' own records, and the series may have further members that aren't given here. A pair of members is compared in the methods that have both. The methods disagree on it if two put it in opposite orders, each by more than any stated margin, and it's otherwise too close to tell if one is within that margin. Signs are counted likewise. A percentage is null where the mean size is within the margin. Agreement between methods doesn't show that they're right.", "quantities": [{"quantity": "the barrier from the lowest earlier minimum on the surface to the saddle, in eV", "methods_and_checks": ["Plane-wave PAW DFT on slabs in VASP 6.6.1, with no zero-point terms. A learned potential proposed the structures, r²SCAN+rVV10 converged them, and any other method is a single point on those. Where 17 saddles from the same search were set against experiments, mostly for small molecules on silicon and metals, r²SCAN+rVV10's energy from the gas was off by 0.38 eV on average (70% of their mean size), and too low in 16. Against seven measured activation energies of eliminations from silanes, halodisilanes and germanes in the gas, r²SCAN+rVV10 with zero-point terms was off by 0.18 eV on average (8%), and missed our mark on the changes between like reactions (0.28 eV off, or about 100% of their mean size). On those molecules ωB97M-V (7%) and CCSD(T) (5%) met our marks. The highest step of one atom's removal didn't predict the measured activation energies of eight whole etches of Si and SiO₂, and missed our mark. Three of those, all by halogens or their atoms, had a stage for which no path to a stable product was found, and the other five were off by 0.8 eV on average (about 80%). These checks, and any counts of repeated searches, are from calculations in our DFT code, another code. The quickest 26 of 28 steps that were searched afresh in both codes had the same sort of outcome, though in one a search found only a part of the path. Their r²SCAN+rVV10 barriers and other energies differed by a mean 0.018 eV (under 2%), and by at most 0.05 eV but for two reaction energies (0.13 and 0.28 eV), whose searches probably found different products. The other 2 weren't compared. RPBE has no dispersion term, so can put a state that dispersion binds, as it does a large adsorbed molecule, far too high. The methods' agreement is therefore also counted without it. A value “on a cluster” is a hybrid's on the slab, corrected to the named method on a cluster that is cut from it, and so isn't independent of that hybrid's."], "members": [{"member": "Ge(100)-(2×1), with one H on each dimer atom; site 1; (*Ge)₂(*GeH)GeH; bond to H", "r²SCAN+rVV10": 1.66, "CCSD(T) on a cluster": 1.98, "HSE06-D3(BJ)": 1.77, "rev-vdW-DF2": 1.54, "RPBE": 1.7, "ωB97M-V on a cluster": 1.9}, {"member": "Ge(110), with one H on each top Ge atom; site 1; (*Ge)(*GeH)₂GeH; bond to H", "r²SCAN+rVV10": 1.71, "CCSD(T) on a cluster": 2.02, "HSE06-D3(BJ)": 1.81, "rev-vdW-DF2": 1.59, "RPBE": 1.89, "ωB97M-V on a cluster": 1.94}, {"member": "Ge(111), with one H on each top Ge atom; site 1; (*Ge)₃GeH; bond to H", "r²SCAN+rVV10": 1.64, "CCSD(T) on a cluster": 1.96, "HSE06-D3(BJ)": 1.76, "rev-vdW-DF2": 1.5, "RPBE": 1.76, "ωB97M-V on a cluster": 1.87}, {"member": "Si(110), with one H on each top Si atom; site 1; (*Si)(*SiH)₂SiH; bond to H", "r²SCAN+rVV10": 1.53, "CCSD(T) on a cluster": 1.76, "HSE06-D3(BJ)": 1.6, "rev-vdW-DF2": 1.45, "RPBE": 1.75, "ωB97M-V on a cluster": 1.7}], "agreement": {"margin": 0.03, "all methods but CCSD(T) on a cluster and RPBE and ωB97M-V on a cluster": {"on_each_member's_sign": {"agree": 4, "disagree": 0}, "on_each_pair's_order": {"agree": 5, "disagree": 0, "too_close_to_tell": 1}}, "all methods": {"on_each_member's_sign": {"agree": 4, "disagree": 0}, "on_each_pair's_order": {"agree": 3, "disagree": 2, "too_close_to_tell": 1}}, "HSE06-D3(BJ) against r²SCAN+rVV10": {"on_each_member's_sign": {"agree": 4, "disagree": 0}, "on_each_pair's_order": {"agree": 5, "disagree": 0, "too_close_to_tell": 1}, "mean_difference": 0.1, "mean_absolute_difference_as_percent_of_the_mean_size": 6.1, "mean_absolute_difference_in_changes_between_members_as_percent_of_their_mean_size": 28.6}, "rev-vdW-DF2 against r²SCAN+rVV10": {"on_each_member's_sign": {"agree": 4, "disagree": 0}, "on_each_pair's_order": {"agree": 5, "disagree": 0, "too_close_to_tell": 1}, "mean_difference": -0.115, "mean_absolute_difference_as_percent_of_the_mean_size": 7.0, "mean_absolute_difference_in_changes_between_members_as_percent_of_their_mean_size": 32.1}, "CCSD(T) on a cluster against r²SCAN+rVV10": {"on_each_member's_sign": {"agree": 4, "disagree": 0}, "on_each_pair's_order": {"agree": 5, "disagree": 0, "too_close_to_tell": 1}, "mean_difference": 0.295, "mean_absolute_difference_as_percent_of_the_mean_size": 18.0, "mean_absolute_difference_in_changes_between_members_as_percent_of_their_mean_size": 50.0}, "RPBE against r²SCAN+rVV10": {"on_each_member's_sign": {"agree": 4, "disagree": 0}, "on_each_pair's_order": {"agree": 3, "disagree": 1, "too_close_to_tell": 2}, "mean_difference": 0.14, "mean_absolute_difference_as_percent_of_the_mean_size": 8.6, "mean_absolute_difference_in_changes_between_members_as_percent_of_their_mean_size": 107.1}, "ωB97M-V on a cluster against r²SCAN+rVV10": {"on_each_member's_sign": {"agree": 4, "disagree": 0}, "on_each_pair's_order": {"agree": 5, "disagree": 0, "too_close_to_tell": 1}, "mean_difference": 0.218, "mean_absolute_difference_as_percent_of_the_mean_size": 13.3, "mean_absolute_difference_in_changes_between_members_as_percent_of_their_mean_size": 37.5}}}, {"quantity": "the largest rise on the whole way from the reactants to the products, any desorption included, in eV", "methods_and_checks": ["Plane-wave PAW DFT on slabs in VASP 6.6.1, with no zero-point terms. A learned potential proposed the structures, r²SCAN+rVV10 converged them, and any other method is a single point on those. Where 17 saddles from the same search were set against experiments, mostly for small molecules on silicon and metals, r²SCAN+rVV10's energy from the gas was off by 0.38 eV on average (70% of their mean size), and too low in 16. Against seven measured activation energies of eliminations from silanes, halodisilanes and germanes in the gas, r²SCAN+rVV10 with zero-point terms was off by 0.18 eV on average (8%), and missed our mark on the changes between like reactions (0.28 eV off, or about 100% of their mean size). On those molecules ωB97M-V (7%) and CCSD(T) (5%) met our marks. The highest step of one atom's removal didn't predict the measured activation energies of eight whole etches of Si and SiO₂, and missed our mark. Three of those, all by halogens or their atoms, had a stage for which no path to a stable product was found, and the other five were off by 0.8 eV on average (about 80%). These checks, and any counts of repeated searches, are from calculations in our DFT code, another code. The quickest 26 of 28 steps that were searched afresh in both codes had the same sort of outcome, though in one a search found only a part of the path. Their r²SCAN+rVV10 barriers and other energies differed by a mean 0.018 eV (under 2%), and by at most 0.05 eV but for two reaction energies (0.13 and 0.28 eV), whose searches probably found different products. The other 2 weren't compared. RPBE has no dispersion term, so can put a state that dispersion binds, as it does a large adsorbed molecule, far too high. The methods' agreement is therefore also counted without it. A value “on a cluster” is a hybrid's on the slab, corrected to the named method on a cluster that is cut from it, and so isn't independent of that hybrid's."], "members": [{"member": "Ge(100)-(2×1), with one H on each dimer atom; site 1; (*Ge)₂(*GeH)GeH; bond to H", "r²SCAN+rVV10": 1.66, "CCSD(T) on a cluster": 1.98, "HSE06-D3(BJ)": 1.77, "rev-vdW-DF2": 1.54, "RPBE": 1.88, "ωB97M-V on a cluster": 1.9}, {"member": "Ge(110), with one H on each top Ge atom; site 1; (*Ge)(*GeH)₂GeH; bond to H", "r²SCAN+rVV10": 1.71, "CCSD(T) on a cluster": 2.02, "HSE06-D3(BJ)": 1.81, "rev-vdW-DF2": 1.59, "RPBE": 1.98, "ωB97M-V on a cluster": 1.94}, {"member": "Ge(111), with one H on each top Ge atom; site 1; (*Ge)₃GeH; bond to H", "r²SCAN+rVV10": 1.64, "CCSD(T) on a cluster": 1.96, "HSE06-D3(BJ)": 1.76, "rev-vdW-DF2": 1.5, "RPBE": 1.93, "ωB97M-V on a cluster": 1.87}, {"member": "Si(110), with one H on each top Si atom; site 1; (*Si)(*SiH)₂SiH; bond to H", "r²SCAN+rVV10": 1.53, "CCSD(T) on a cluster": 1.76, "HSE06-D3(BJ)": 1.6, "rev-vdW-DF2": 1.45, "RPBE": 1.86, "ωB97M-V on a cluster": 1.7}], "agreement": {"margin": 0.03, "all methods but CCSD(T) on a cluster and RPBE and ωB97M-V on a cluster": {"on_each_member's_sign": {"agree": 4, "disagree": 0}, "on_each_pair's_order": {"agree": 5, "disagree": 0, "too_close_to_tell": 1}}, "all methods": {"on_each_member's_sign": {"agree": 4, "disagree": 0}, "on_each_pair's_order": {"agree": 4, "disagree": 1, "too_close_to_tell": 1}}, "HSE06-D3(BJ) against r²SCAN+rVV10": {"on_each_member's_sign": {"agree": 4, "disagree": 0}, "on_each_pair's_order": {"agree": 5, "disagree": 0, "too_close_to_tell": 1}, "mean_difference": 0.1, "mean_absolute_difference_as_percent_of_the_mean_size": 6.1, "mean_absolute_difference_in_changes_between_members_as_percent_of_their_mean_size": 28.6}, "rev-vdW-DF2 against r²SCAN+rVV10": {"on_each_member's_sign": {"agree": 4, "disagree": 0}, "on_each_pair's_order": {"agree": 5, "disagree": 0, "too_close_to_tell": 1}, "mean_difference": -0.115, "mean_absolute_difference_as_percent_of_the_mean_size": 7.0, "mean_absolute_difference_in_changes_between_members_as_percent_of_their_mean_size": 32.1}, "CCSD(T) on a cluster against r²SCAN+rVV10": {"on_each_member's_sign": {"agree": 4, "disagree": 0}, "on_each_pair's_order": {"agree": 5, "disagree": 0, "too_close_to_tell": 1}, "mean_difference": 0.295, "mean_absolute_difference_as_percent_of_the_mean_size": 18.0, "mean_absolute_difference_in_changes_between_members_as_percent_of_their_mean_size": 50.0}, "RPBE against r²SCAN+rVV10": {"on_each_member's_sign": {"agree": 4, "disagree": 0}, "on_each_pair's_order": {"agree": 4, "disagree": 0, "too_close_to_tell": 2}, "mean_difference": 0.278, "mean_absolute_difference_as_percent_of_the_mean_size": 17.0, "mean_absolute_difference_in_changes_between_members_as_percent_of_their_mean_size": 62.5}, "ωB97M-V on a cluster against r²SCAN+rVV10": {"on_each_member's_sign": {"agree": 4, "disagree": 0}, "on_each_pair's_order": {"agree": 5, "disagree": 0, "too_close_to_tell": 1}, "mean_difference": 0.218, "mean_absolute_difference_as_percent_of_the_mean_size": 13.3, "mean_absolute_difference_in_changes_between_members_as_percent_of_their_mean_size": 37.5}}}, {"quantity": "the saddle's energy from the gas, in eV", "methods_and_checks": ["Plane-wave PAW DFT on slabs in VASP 6.6.1, with no zero-point terms. A learned potential proposed the structures, r²SCAN+rVV10 converged them, and any other method is a single point on those. Where 17 saddles from the same search were set against experiments, mostly for small molecules on silicon and metals, r²SCAN+rVV10's energy from the gas was off by 0.38 eV on average (70% of their mean size), and too low in 16. Against seven measured activation energies of eliminations from silanes, halodisilanes and germanes in the gas, r²SCAN+rVV10 with zero-point terms was off by 0.18 eV on average (8%), and missed our mark on the changes between like reactions (0.28 eV off, or about 100% of their mean size). On those molecules ωB97M-V (7%) and CCSD(T) (5%) met our marks. The highest step of one atom's removal didn't predict the measured activation energies of eight whole etches of Si and SiO₂, and missed our mark. Three of those, all by halogens or their atoms, had a stage for which no path to a stable product was found, and the other five were off by 0.8 eV on average (about 80%). These checks, and any counts of repeated searches, are from calculations in our DFT code, another code. The quickest 26 of 28 steps that were searched afresh in both codes had the same sort of outcome, though in one a search found only a part of the path. Their r²SCAN+rVV10 barriers and other energies differed by a mean 0.018 eV (under 2%), and by at most 0.05 eV but for two reaction energies (0.13 and 0.28 eV), whose searches probably found different products. The other 2 weren't compared. RPBE has no dispersion term, so can put a state that dispersion binds, as it does a large adsorbed molecule, far too high. The methods' agreement is therefore also counted without it. A value “on a cluster” is a hybrid's on the slab, corrected to the named method on a cluster that is cut from it, and so isn't independent of that hybrid's."], "members": [{"member": "Ge(100)-(2×1), with one H on each dimer atom; site 1; (*Ge)₂(*GeH)GeH; bond to H", "r²SCAN+rVV10": 1.35, "CCSD(T) on a cluster": 1.69, "HSE06-D3(BJ)": 1.47, "rev-vdW-DF2": 1.24, "RPBE": 1.88, "ωB97M-V on a cluster": 1.6}, {"member": "Ge(110), with one H on each top Ge atom; site 1; (*Ge)(*GeH)₂GeH; bond to H", "r²SCAN+rVV10": 1.48, "CCSD(T) on a cluster": 1.81, "HSE06-D3(BJ)": 1.6, "rev-vdW-DF2": 1.37, "RPBE": 1.98, "ωB97M-V on a cluster": 1.72}, {"member": "Ge(111), with one H on each top Ge atom; site 1; (*Ge)₃GeH; bond to H", "r²SCAN+rVV10": 1.43, "CCSD(T) on a cluster": 1.76, "HSE06-D3(BJ)": 1.55, "rev-vdW-DF2": 1.31, "RPBE": 1.93, "ωB97M-V on a cluster": 1.67}, {"member": "Si(110), with one H on each top Si atom; site 1; (*Si)(*SiH)₂SiH; bond to H", "r²SCAN+rVV10": 1.31, "CCSD(T) on a cluster": 1.56, "HSE06-D3(BJ)": 1.39, "rev-vdW-DF2": 1.24, "RPBE": 1.86, "ωB97M-V on a cluster": 1.47}], "agreement": {"margin": 0.03, "all methods but CCSD(T) on a cluster and RPBE and ωB97M-V on a cluster": {"on_each_member's_sign": {"agree": 4, "disagree": 0}, "on_each_pair's_order": {"agree": 5, "disagree": 0, "too_close_to_tell": 1}}, "all methods": {"on_each_member's_sign": {"agree": 4, "disagree": 0}, "on_each_pair's_order": {"agree": 5, "disagree": 0, "too_close_to_tell": 1}}, "HSE06-D3(BJ) against r²SCAN+rVV10": {"on_each_member's_sign": {"agree": 4, "disagree": 0}, "on_each_pair's_order": {"agree": 6, "disagree": 0}, "mean_difference": 0.11, "mean_absolute_difference_as_percent_of_the_mean_size": 7.9, "mean_absolute_difference_in_changes_between_members_as_percent_of_their_mean_size": 20.3}, "rev-vdW-DF2 against r²SCAN+rVV10": {"on_each_member's_sign": {"agree": 4, "disagree": 0}, "on_each_pair's_order": {"agree": 5, "disagree": 0, "too_close_to_tell": 1}, "mean_difference": -0.102, "mean_absolute_difference_as_percent_of_the_mean_size": 7.4, "mean_absolute_difference_in_changes_between_members_as_percent_of_their_mean_size": 25.4}, "CCSD(T) on a cluster against r²SCAN+rVV10": {"on_each_member's_sign": {"agree": 4, "disagree": 0}, "on_each_pair's_order": {"agree": 6, "disagree": 0}, "mean_difference": 0.312, "mean_absolute_difference_as_percent_of_the_mean_size": 22.4, "mean_absolute_difference_in_changes_between_members_as_percent_of_their_mean_size": 45.8}, "RPBE against r²SCAN+rVV10": {"on_each_member's_sign": {"agree": 4, "disagree": 0}, "on_each_pair's_order": {"agree": 5, "disagree": 0, "too_close_to_tell": 1}, "mean_difference": 0.52, "mean_absolute_difference_as_percent_of_the_mean_size": 37.3, "mean_absolute_difference_in_changes_between_members_as_percent_of_their_mean_size": 30.5}, "ωB97M-V on a cluster against r²SCAN+rVV10": {"on_each_member's_sign": {"agree": 4, "disagree": 0}, "on_each_pair's_order": {"agree": 6, "disagree": 0}, "mean_difference": 0.222, "mean_absolute_difference_as_percent_of_the_mean_size": 16.0, "mean_absolute_difference_in_changes_between_members_as_percent_of_their_mean_size": 45.8}}}, {"quantity": "the adsorption energy, in eV", "methods_and_checks": ["Plane-wave PAW DFT on slabs in VASP 6.6.1, with no zero-point terms. A learned potential proposed the structures, r²SCAN+rVV10 converged them, and any other method is a single point on those. Where 17 saddles from the same search were set against experiments, mostly for small molecules on silicon and metals, r²SCAN+rVV10's energy from the gas was off by 0.38 eV on average (70% of their mean size), and too low in 16. Against seven measured activation energies of eliminations from silanes, halodisilanes and germanes in the gas, r²SCAN+rVV10 with zero-point terms was off by 0.18 eV on average (8%), and missed our mark on the changes between like reactions (0.28 eV off, or about 100% of their mean size). On those molecules ωB97M-V (7%) and CCSD(T) (5%) met our marks. The highest step of one atom's removal didn't predict the measured activation energies of eight whole etches of Si and SiO₂, and missed our mark. Three of those, all by halogens or their atoms, had a stage for which no path to a stable product was found, and the other five were off by 0.8 eV on average (about 80%). These checks, and any counts of repeated searches, are from calculations in our DFT code, another code. The quickest 26 of 28 steps that were searched afresh in both codes had the same sort of outcome, though in one a search found only a part of the path. Their r²SCAN+rVV10 barriers and other energies differed by a mean 0.018 eV (under 2%), and by at most 0.05 eV but for two reaction energies (0.13 and 0.28 eV), whose searches probably found different products. The other 2 weren't compared. RPBE has no dispersion term, so can put a state that dispersion binds, as it does a large adsorbed molecule, far too high. The methods' agreement is therefore also counted without it. A value “on a cluster” is a hybrid's on the slab, corrected to the named method on a cluster that is cut from it, and so isn't independent of that hybrid's."], "members": [{"member": "Ge(100)-(2×1), with one H on each dimer atom; site 1; (*Ge)₂(*GeH)GeH; bond to H", "r²SCAN+rVV10": -0.31, "CCSD(T) on a cluster": -0.29, "HSE06-D3(BJ)": -0.3, "rev-vdW-DF2": -0.29, "RPBE": 0.18, "ωB97M-V on a cluster": -0.3}, {"member": "Ge(110), with one H on each top Ge atom; site 1; (*Ge)(*GeH)₂GeH; bond to H", "r²SCAN+rVV10": -0.23, "CCSD(T) on a cluster": -0.21, "HSE06-D3(BJ)": -0.21, "rev-vdW-DF2": -0.22, "RPBE": 0.08, "ωB97M-V on a cluster": -0.22}, {"member": "Ge(111), with one H on each top Ge atom; site 1; (*Ge)₃GeH; bond to H", "r²SCAN+rVV10": -0.21, "CCSD(T) on a cluster": -0.19, "HSE06-D3(BJ)": -0.21, "rev-vdW-DF2": -0.19, "RPBE": 0.16, "ωB97M-V on a cluster": -0.2}, {"member": "Si(110), with one H on each top Si atom; site 1; (*Si)(*SiH)₂SiH; bond to H", "r²SCAN+rVV10": -0.23, "CCSD(T) on a cluster": -0.21, "HSE06-D3(BJ)": -0.21, "rev-vdW-DF2": -0.21, "RPBE": 0.11, "ωB97M-V on a cluster": -0.22}], "agreement": {"margin": 0.03, "all methods but CCSD(T) on a cluster and RPBE and ωB97M-V on a cluster": {"on_each_member's_sign": {"agree": 4, "disagree": 0}, "on_each_pair's_order": {"agree": 3, "disagree": 0, "too_close_to_tell": 3}}, "all methods": {"on_each_member's_sign": {"agree": 0, "disagree": 4}, "on_each_pair's_order": {"agree": 0, "disagree": 2, "too_close_to_tell": 4}}, "HSE06-D3(BJ) against r²SCAN+rVV10": {"on_each_member's_sign": {"agree": 4, "disagree": 0}, "on_each_pair's_order": {"agree": 3, "disagree": 0, "too_close_to_tell": 3}, "mean_difference": 0.0125, "mean_absolute_difference_as_percent_of_the_mean_size": 5.1, "mean_absolute_difference_in_changes_between_members_as_percent_of_their_mean_size": 23.3}, "rev-vdW-DF2 against r²SCAN+rVV10": {"on_each_member's_sign": {"agree": 4, "disagree": 0}, "on_each_pair's_order": {"agree": 3, "disagree": 0, "too_close_to_tell": 3}, "mean_difference": 0.0175, "mean_absolute_difference_as_percent_of_the_mean_size": 7.1, "mean_absolute_difference_in_changes_between_members_as_percent_of_their_mean_size": 10.0}, "CCSD(T) on a cluster against r²SCAN+rVV10": {"on_each_member's_sign": {"agree": 4, "disagree": 0}, "on_each_pair's_order": {"agree": 3, "disagree": 0, "too_close_to_tell": 3}, "mean_difference": 0.02, "mean_absolute_difference_as_percent_of_the_mean_size": 8.2, "mean_absolute_difference_in_changes_between_members_as_percent_of_their_mean_size": 0.0}, "RPBE against r²SCAN+rVV10": {"on_each_member's_sign": {"agree": 0, "disagree": 4}, "on_each_pair's_order": {"agree": 0, "disagree": 2, "too_close_to_tell": 4}, "mean_difference": 0.378, "mean_absolute_difference_as_percent_of_the_mean_size": 154.1, "mean_absolute_difference_in_changes_between_members_as_percent_of_their_mean_size": 190.0}, "ωB97M-V on a cluster against r²SCAN+rVV10": {"on_each_member's_sign": {"agree": 4, "disagree": 0}, "on_each_pair's_order": {"agree": 3, "disagree": 0, "too_close_to_tell": 3}, "mean_difference": 0.01, "mean_absolute_difference_as_percent_of_the_mean_size": 4.1, "mean_absolute_difference_in_changes_between_members_as_percent_of_their_mean_size": 0.0}}}, {"quantity": "the reaction energy, in eV", "methods_and_checks": ["Plane-wave PAW DFT on slabs in VASP 6.6.1, with no zero-point terms. A learned potential proposed the structures, r²SCAN+rVV10 converged them, and any other method is a single point on those. Where 17 saddles from the same search were set against experiments, mostly for small molecules on silicon and metals, r²SCAN+rVV10's energy from the gas was off by 0.38 eV on average (70% of their mean size), and too low in 16. Against seven measured activation energies of eliminations from silanes, halodisilanes and germanes in the gas, r²SCAN+rVV10 with zero-point terms was off by 0.18 eV on average (8%), and missed our mark on the changes between like reactions (0.28 eV off, or about 100% of their mean size). On those molecules ωB97M-V (7%) and CCSD(T) (5%) met our marks. The highest step of one atom's removal didn't predict the measured activation energies of eight whole etches of Si and SiO₂, and missed our mark. Three of those, all by halogens or their atoms, had a stage for which no path to a stable product was found, and the other five were off by 0.8 eV on average (about 80%). These checks, and any counts of repeated searches, are from calculations in our DFT code, another code. The quickest 26 of 28 steps that were searched afresh in both codes had the same sort of outcome, though in one a search found only a part of the path. Their r²SCAN+rVV10 barriers and other energies differed by a mean 0.018 eV (under 2%), and by at most 0.05 eV but for two reaction energies (0.13 and 0.28 eV), whose searches probably found different products. The other 2 weren't compared. RPBE has no dispersion term, so can put a state that dispersion binds, as it does a large adsorbed molecule, far too high. The methods' agreement is therefore also counted without it. A value “on a cluster” is a hybrid's on the slab, corrected to the named method on a cluster that is cut from it, and so isn't independent of that hybrid's."], "members": [{"member": "Ge(100)-(2×1), with one H on each dimer atom; site 1; (*Ge)₂(*GeH)GeH; bond to H", "r²SCAN+rVV10": -0.19, "CCSD(T) on a cluster": -0.14, "HSE06-D3(BJ)": -0.06, "rev-vdW-DF2": -0.24, "RPBE": 0.16, "ωB97M-V on a cluster": -0.11}, {"member": "Ge(110), with one H on each top Ge atom; site 1; (*Ge)(*GeH)₂GeH; bond to H", "r²SCAN+rVV10": -0.16, "CCSD(T) on a cluster": -0.1, "HSE06-D3(BJ)": -0.02, "rev-vdW-DF2": -0.23, "RPBE": 0.14, "ωB97M-V on a cluster": -0.08}, {"member": "Ge(111), with one H on each top Ge atom; site 1; (*Ge)₃GeH; bond to H", "r²SCAN+rVV10": -0.14, "CCSD(T) on a cluster": -0.1, "HSE06-D3(BJ)": -0.02, "rev-vdW-DF2": -0.19, "RPBE": 0.18, "ωB97M-V on a cluster": -0.08}, {"member": "Si(110), with one H on each top Si atom; site 1; (*Si)(*SiH)₂SiH; bond to H", "r²SCAN+rVV10": -0.71, "CCSD(T) on a cluster": -0.67, "HSE06-D3(BJ)": -0.58, "rev-vdW-DF2": -0.73, "RPBE": -0.32, "ωB97M-V on a cluster": -0.66}], "agreement": {"margin": 0.03, "all methods but CCSD(T) on a cluster and RPBE and ωB97M-V on a cluster": {"on_each_member's_sign": {"agree": 2, "disagree": 0, "too_close_to_tell": 2}, "on_each_pair's_order": {"agree": 4, "disagree": 0, "too_close_to_tell": 2}}, "all methods": {"on_each_member's_sign": {"agree": 1, "disagree": 3}, "on_each_pair's_order": {"agree": 3, "disagree": 0, "too_close_to_tell": 3}}, "HSE06-D3(BJ) against r²SCAN+rVV10": {"on_each_member's_sign": {"agree": 2, "disagree": 0, "too_close_to_tell": 2}, "on_each_pair's_order": {"agree": 4, "disagree": 0, "too_close_to_tell": 2}, "mean_difference": 0.13, "mean_absolute_difference_as_percent_of_the_mean_size": 43.3, "mean_absolute_difference_in_changes_between_members_as_percent_of_their_mean_size": 3.4}, "rev-vdW-DF2 against r²SCAN+rVV10": {"on_each_member's_sign": {"agree": 4, "disagree": 0}, "on_each_pair's_order": {"agree": 4, "disagree": 0, "too_close_to_tell": 2}, "mean_difference": -0.0475, "mean_absolute_difference_as_percent_of_the_mean_size": 15.8, "mean_absolute_difference_in_changes_between_members_as_percent_of_their_mean_size": 8.6}, "CCSD(T) on a cluster against r²SCAN+rVV10": {"on_each_member's_sign": {"agree": 4, "disagree": 0}, "on_each_pair's_order": {"agree": 4, "disagree": 0, "too_close_to_tell": 2}, "mean_difference": 0.0475, "mean_absolute_difference_as_percent_of_the_mean_size": 15.8, "mean_absolute_difference_in_changes_between_members_as_percent_of_their_mean_size": 4.0}, "RPBE against r²SCAN+rVV10": {"on_each_member's_sign": {"agree": 1, "disagree": 3}, "on_each_pair's_order": {"agree": 3, "disagree": 0, "too_close_to_tell": 3}, "mean_difference": 0.34, "mean_absolute_difference_as_percent_of_the_mean_size": 113.3, "mean_absolute_difference_in_changes_between_members_as_percent_of_their_mean_size": 17.2}, "ωB97M-V on a cluster against r²SCAN+rVV10": {"on_each_member's_sign": {"agree": 4, "disagree": 0}, "on_each_pair's_order": {"agree": 3, "disagree": 0, "too_close_to_tell": 3}, "mean_difference": 0.0675, "mean_absolute_difference_as_percent_of_the_mean_size": 22.5, "mean_absolute_difference_in_changes_between_members_as_percent_of_their_mean_size": 6.3}}}]}